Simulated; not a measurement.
{"formula": "TiRhPtIn", "space_group": "I-4m2", "property": "electric field gradients and quadrupole couplings", "method": {"name": "r²SCAN", "program": "dft", "known_error": "These runs use's own PAW data, which differ from the ground state's."}, "notes": ["The gradients are for atoms at rest. Vzz is the tensor's principal value of largest size. A coupling is the size of eQVzz/h, for the isotope's tabulated quadrupole moment Q (Stone, IAEA, INDC(NDS)-0833, 2021).", "Spin–orbit coupling is left out, which can move the gradients at and beside Pt and In. In our tests it moved some heavy elements' by next to nothing, and Bi's in Bi₂Se₃ by over half.", "We haven't compared a gradient at Pt with measurement, so the known error doesn't cover it."], "caution": "Some of these results are doubtful; see the notes after them.", "structure": {"cell": {"a": 4.113, "c": 7.495}, "sites": [["Ti", "2a", 0, 0, 0], ["Rh", "2c", 0, 0.5, 0.25], ["Pt", "2d", 0, 0.5, 0.75], ["In", "2b", 0, 0, 0.5]], "relaxed_in": "r²SCAN", "starting_structure": "a calculated one from the Alexandria database"}, "values": {"sites": {"Ti": {"Vzz_1e21_V_per_m2": -0.61, "asymmetry": 0.0, "isotope": "49Ti", "quadrupole_coupling_size_MHz": 3.63, "highest_NQR_line_MHz": 0.777}, "Rh": {"Vzz_1e21_V_per_m2": -3.71, "asymmetry": 0.0}, "Pt": {"Vzz_1e21_V_per_m2": -1.75, "asymmetry": 0.0, "Vzz_axis": "along c"}, "In": {"Vzz_1e21_V_per_m2": 1.14, "asymmetry": 0.0, "isotope": "115In", "quadrupole_coupling_size_MHz": 21.2, "highest_NQR_line_MHz": 3.54}}}, "ground_state": {"method": "r²SCAN", "program": "dft", "energy_above_hull_meV_per_atom": 25, "magnetic_order": "none"}, "notes_on_the_results": {"notes": ["By Löwdin's projections in the DFT code, Pt's d orbitals hold 8.97 electrons, and dxy + dx²−y² − (dxz + dyz)/2 − dz² is −0.05, with z along the axis of Vzz. These counts move charge from anions to cations, so they compare only between sites with like neighbours, and to about 0.03 electron. A positive imbalance makes Vzz more positive, but uneven p orbitals, which aren't counted, often outweigh it.", "The gradient at Pt is what is left of large parts that cancel.", "At Ti, Rh and In, a coarser mesh of k-points may change the gradient by up to a quarter, or by 0.04 × 10²¹ V/m² where it is small."]}, "run_times": {"this_property": ["r²SCAN single point with electric field gradients (4 atoms, 16,000 k-points): 2.7 min on 4 vCPUs (Intel Xeon).", "r²SCAN single point with electric field gradients on a coarser k-mesh as a check (4 atoms, 6,400 k-points): 75 s on 4 vCPUs (Intel Xeon).", "r²SCAN single point (4 atoms, 3,456 k-points): 25 s on 4 vCPUs (AMD EPYC).", "Together these used 17 vCPU-minutes."]}}